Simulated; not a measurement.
{"formula": "Ba5Sb2P", "space_group": "C2/c", "property": "electric field gradients and quadrupole couplings", "method": {"name": "r²SCAN+rVV10", "program": "dft", "known_error": "In our tests on 74 crystals, none a known magnet or with a U, 83 quadrupole couplings lay typically 10% from the measured ones, but small ones can be far off, and in four salts with nearly degenerate d orbitals Fe's Mössbauer splittings were mostly 1.6 to 3 times too large."}, "notes": ["The gradients are for atoms at rest. Vzz is the tensor's principal value of largest size. A coupling is the size of eQVzz/h, for the isotope's tabulated quadrupole moment Q (Stone, IAEA, INDC(NDS)-0833, 2021). A site's number counts its element's sites in the structure's order.", "Spin–orbit coupling is left out, which can move the gradients at and beside Sb. In our tests it moved some heavy elements' by next to nothing, and Bi's in Bi₂Se₃ by over half.", "The gradients are those of the magnetic state, whose order, uneven filling of the orbitals or slight distortion can give a site a gradient or an asymmetry that the structure's symmetry forbids. Where it makes a site's atoms differ, the largest is given. An NQR line leaves out the hyperfine field of that order, which would split it."], "caution": "Some of these results are doubtful; see the notes after them.", "structure": {"cell": {"a": 18.537, "b": 8.064, "c": 9.104, "beta": 93.71}, "sites": [["Ba", "4e", 0, 0.0761, 0.25], ["Ba", "8f", 0.0895, 0.3755, 0.925], ["Ba", "8f", 0.2212, 0.0698, 0.3093], ["Sb", "8f", 0.102, 0.2138, 0.5683], ["P", "4c", 0.25, 0.25, 0]], "relaxed_in": "r²SCAN+rVV10", "starting_structure": "a calculated one from the Alexandria database"}, "values": {"sites": {"Ba1": {"Vzz_1e21_V_per_m2": 10.8, "asymmetry": 0.67, "isotope": "137Ba", "quadrupole_coupling_size_MHz": 61.7, "highest_NQR_line_MHz": 33.1}, "Ba2": {"Vzz_1e21_V_per_m2": 11.4, "asymmetry": 0.29, "isotope": "137Ba", "quadrupole_coupling_size_MHz": 65.2, "highest_NQR_line_MHz": 33.1}, "Ba3": {"Vzz_1e21_V_per_m2": -17.5, "asymmetry": 0.33, "isotope": "137Ba", "quadrupole_coupling_size_MHz": 99.7, "highest_NQR_line_MHz": 50.7}, "Sb": {"Vzz_1e21_V_per_m2": 2.96, "asymmetry": 0.93, "Vzz_axis": "at 33° to its shortest bond (to Ba)", "isotope": "121Sb", "quadrupole_coupling_size_MHz": 38.8, "highest_NQR_line_MHz": 10.4}, "P": {"Vzz_1e21_V_per_m2": 2.0, "asymmetry": 0.65}}}, "ground_state": {"method": "r²SCAN+rVV10", "program": "dft", "energy_above_hull_meV_per_atom": 59, "magnetic_order": "ferromagnetic", "kind_of_order_is_decided_in_this_method": false}, "notes_on_the_results": {"notes": ["By Löwdin's projections, Sb's p orbital along the axis of Vzz holds 1.31 electrons, and the two across it 1.33 each on average. These counts move charge from anions to cations, so they compare only between sites with like neighbours, and to about 0.03 electron. In our tests an imbalance of under 0.2 electron followed the gradient poorly.", "At Ba1, Ba2, Ba3 and P, a coarser mesh of k-points may change the gradient by up to a quarter, or by 0.04 × 10²¹ V/m² where it is small.", "Where the asymmetry is near 1, Vzz's sign and axis say little.", "The remaining notes are on the crystal's structure and ground state.", "The crystal lies 59 meV per atom above another structure of this formula, one built by analogy with a form of Sr₅Sb₂P, in space group Pnma.", "The magnetic order is undecided, since a rougher run with opposed spins, which are slight within the atomic spheres, ended near or below parallel spins and wasn't followed up. DFT often gives a metal weak moments that the real one lacks, so this one's may not be real.", "The ground state's bands, in r²SCAN+rVV10, touch or overlap only slightly, and that functional can close a real gap."]}, "run_times": {"this_property": ["r²SCAN+rVV10 single point with electric field gradients, 2 runs (16 atoms, spin-polarised): 97 s (144 k-points) and 2.1 min (288 k-points) on 16 vCPUs (AMD EPYC).", "r²SCAN+rVV10 single point (16 atoms, 144 k-points, spin-polarised): 1.8 min on 16 vCPUs (AMD EPYC).", "Together these used 89 vCPU-minutes."]}}